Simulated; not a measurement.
{"formula": "CuAl2", "space_group": "I4/mcm", "property": "dilute substitutional solute", "of": {"solute": "Mo"}, "method": {"name": "r²SCAN supercell, relaxed in a fixed cell and corrected for its strain", "program": "dft", "known_error": "In pure non-magnetic metals, plain r²SCAN missed 22 measured heats of solution by 0.13 eV on average and up to 0.5, 32 changes of volume by 0.6 Å³ and up to 3.8, with transition metals' the worst, and 18 bindings with a vacancy by 0.07 eV and up to 0.2, and all three heats at saturation were 0.3 to 0.7 eV too high; no compound was checked."}, "notes": ["One atom of Mo took the place of one of Al or Cu in a supercell of 48 atoms that repeats every 9.6 Å, and the atoms were relaxed in the fixed cell. Each of two unlike sites was calculated.", "The remaining notes are on the crystal's structure and ground state.", "A real form can lie above another if it is made at high pressure or temperature. DFT can also misrank two forms, as r²SCAN puts rutile above anatase, and hcp Co above bcc."], "structure": {"cell": {"a": 5.997, "c": 4.805}, "sites": [["Cu", "4a", 0, 0, 0.25], ["Al", "8h", 0.1594, 0.6594, 0]], "relaxed_in": "r²SCAN", "starting_structure": "a measured one from the Crystallography Open Database"}, "values": {"replaces": "Al", "heat_of_solution_from_its_element_eV": 0.65, "chemical_potential_of_the_replaced_atom_for_that_heat_from_its_element_eV": 0.0, "heat_of_solution_at_saturation_eV": 2.25, "change_of_volume_Å3_per_solute_atom": -1.9, "strongest_binding_with_a_neighbouring_vacancy_that_is_not_rare_at_that_chemical_potential_eV": 0.26, "that_vacancy_is_of": "Cu"}, "ground_state": {"method": "r²SCAN", "program": "dft", "energy_above_hull_meV_per_atom": 52, "magnetic_order": "none"}, "notes_on_the_results": {"notes": ["Its heat of solution on Al is 0.65 eV, counted from bcc Mo (space group Im-3m). That is for the growth of the host that favours the solute most, with a chemical potential, counted from the element at 0 K, of 0.00 eV for Al, in equilibrium with elemental Al. The heat would be 0.98 eV on Cu, in the growth that favours each. At saturation the heat on Al is 2.25 eV, with chemical potentials, counted from the elements at 0 K, of −1.60 eV for Mo and 0.00 eV for Al, in equilibrium with elemental Al and solid MoAl₅ from the Materials Project. The higher the heat at saturation, the less dissolves.", "With the Mo on Al, relaxing moves the nearest atoms: 4 Cu by 0.02 Å outwards; 3 Al by between 0.24 Å inwards and 0.43 Å outwards. The Mo ends 0.61 Å off the site, and as nearest neighbours has 9 Al at 2.53 to 3.01 Å and 4 Cu at 2.81 Å. By the cell's stress and the host's bulk modulus, each atom of Mo would shrink the crystal by 1.9 Å³, or 13% of a mean atom's volume. The Mo has next to no moment.", "On Cu the Mo would change the volume by +9.3 Å³, and has 2 Cu at 2.48 Å and 8 Al at 2.60 Å.", "Its binding energy with a vacancy of Cu at 2.56 Å is 0.26 eV, so they attract. There the Mo, which is on Al, moves 0.28 Å away from the empty site. With other neighbours it is 0.70 eV for Al at 2.70 Å, 0.16 eV for Al at 3.19 Å, 0.13 eV for Al at 3.19 Å and −0.08 eV for Al at 2.85 Å, and no more for the rest. Each is counted from the solute and the vacancy in cells of their own, with every cell corrected for its strain. A lone vacancy takes 0.64 eV on Cu and 1.35 eV on Al, in the growth for which the heat of solution is given. The vacancies' order may differ at other chemical potentials. No other form of a vacancy was sought, such as one in which another element's atom has moved in or two neighbours have bonded, and that can be much cheaper. A kind that takes over 0.3 eV more than the cheapest is rare, and its binding doesn't count. Some of the cells behind the other figures, with a vacancy of Al, have moments that the real crystal may lack, with a net one of up to 0.4 μB. Where a pair has such moments and its lone vacancy has none, its binding may be too high by what they gain. In the cell that gives the binding of 0.26 eV, one Al lies 5.4 Å away, about as far as the supercell reaches, yet its bond to one Al, which is 4.3 Å from the defect, goes from 2.70 to 2.87 Å. So the distortion may be that of the defect and its copies together, and a lone one's may differ.", "No site between the atoms was calculated. Each cell without a vacancy was relaxed again after the Mo had been pushed 0.3 Å off its place, so that no symmetry could hold it. That gained no more than 0.02 eV. The cells with a vacancy kept their starting symmetry. A lower form may still have been missed. Zero-point motion and the entropy of vibrations are left out.", "The remaining notes are on the crystal's structure and ground state.", "The crystal lies 52 meV per atom above another structure of this formula, one from the Materials Project in space group Fm-3m."]}, "run_times": {"this_property": ["Choice of a supercell: 2 s on 16 vCPUs (Intel Xeon).", "r²SCAN single point, 9 runs: from 9 s (6 atoms, 12×12×12 k-mesh) to 11 min (47 atoms, 3×3×3 k-mesh, spin-polarised) on 4 vCPUs, summing to 43 min.", "r²SCAN single point, 20 runs: from 26 s (48 atoms, 3×3×3 k-mesh, spin-polarised) to 3.5 min (47 atoms, 6×6×6 k-mesh, spin-polarised) on 16 vCPUs (AMD EPYC), summing to 26 min.", "r²SCAN relaxation in a fixed cell, 23 runs (3×3×3 k-mesh): from 16 s (47 atoms, 5 steps) to 1.7 min (48 atoms, 6 steps) on 16 vCPUs, summing to 16 min.", "Together these used 14 vCPU-hours.", "Its runs, timed or not, include those on the perfect crystal, but not any shared ones behind its elements' energies and its competing phases."]}}